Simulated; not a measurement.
{"formula": "K4Pa3UO12", "space_group": "Im-3m", "property": "electric field gradients and quadrupole couplings", "method": {"name": "r²SCAN", "program": "dft", "known_error": "In our tests on 74 crystals, none a known magnet or with a U, 83 quadrupole couplings lay typically 10% from the measured ones, but small ones can be far off, and in four salts with nearly degenerate d orbitals Fe's Mössbauer splittings were mostly 1.6 to 3 times too large."}, "notes": ["The gradients are for atoms at rest. Vzz is the tensor's principal value of largest size. A coupling is the size of eQVzz/h, for the isotope's tabulated quadrupole moment Q (Stone, IAEA, INDC(NDS)-0833, 2021). A site's number counts its element's sites in the structure's order.", "Spin–orbit coupling is left out, which can move the gradients at and beside Pa and U. In our tests it moved some heavy elements' by next to nothing, and Bi's in Bi₂Se₃ by over half.", "The gradients are those of the magnetic state, whose order, uneven filling of the orbitals or slight distortion can give a site a gradient or an asymmetry that the structure's symmetry forbids. Where it makes a site's atoms differ, the largest is given. An NQR line leaves out the hyperfine field of that order, which would split it.", "The remaining notes are on the crystal's structure and ground state.", "Few compounds of Pa have been made, so a missing competing phase is likelier than usual.", "A partly filled 5f shell has several states in r²SCAN, and a calculation can end in one that is up to 0.1 eV per atom above the lowest, with another gap and another ranking of the magnetic orders.", "The ground state's moments on uranium are the spins alone, without the orbital moments that spin–orbit coupling brings. The real moments on uranium, and their order, may be quite different, or they may vanish.", "r²SCAN puts the filled 5f levels of uranium too high and the empty ones too low, so the real gap may be much wider than r²SCAN's, as it was by 1.5 to 2 eV in our tests of three dioxides.", "With spin–orbit coupling a gap in r²SCAN is usually too narrow, so it needn't be nearer the real one than the gap without.", "r²SCAN can choose the wrong magnetic order, or give one to a crystal that really has none."], "caution": "The crystal's structure or ground state is in some doubt; see the notes after the results.", "values": {"sites": {"K": {"Vzz_1e21_V_per_m2": -0.26, "asymmetry": 0.0, "Vzz_axis": "along ⟨111⟩", "isotope": "39K", "quadrupole_coupling_size_MHz": 0.378, "highest_NQR_line_MHz": 0.189}, "Pa": {"Vzz_1e21_V_per_m2": null}, "U": {"Vzz_1e21_V_per_m2": 0.0}, "O1": {"Vzz_1e21_V_per_m2": -0.06, "asymmetry": 0.0, "isotope": "17O", "quadrupole_coupling_size_MHz": 0.037, "highest_NQR_line_MHz": 0.011}, "O2": {"Vzz_1e21_V_per_m2": 0.61, "asymmetry": 0.0, "isotope": "17O", "quadrupole_coupling_size_MHz": 0.38, "highest_NQR_line_MHz": 0.114}}}, "structure": {"cell": {"a": 8.687}, "sites": [["K", "8c", 0.25, 0.25, 0.25], ["Pa", "6b", 0, 0.5, 0.5], ["U", "2a", 0, 0, 0], ["O", "12d", 0.25, 0, 0.5], ["O", "12e", 0.2486, 0, 0]], "relaxed_in": "r²SCAN", "starting_structure": "a calculated one from the Alexandria database"}, "ground_state": {"method": "r²SCAN", "program": "dft", "energy_above_hull_meV_per_atom": 1, "magnetic_order": "ferromagnetic", "kind_of_order_is_decided_in_this_method": false}, "notes_on_the_results": {"notes": ["In 10²¹ V/m², Vzz comes out as +3.49 (asymmetry 0.00) at Pa. That isn't given as a value, since the f shell may be partly filled, and this calculation can't be relied on for which of its orbitals are filled.", "Among the atoms of K, Vzz lies along 4 different directions.", "The remaining notes are on the crystal's structure and ground state.", "The magnetic order is undecided, since the lowest states are too close to rank with confidence. The spins lie 7.5 Å or more apart and hardly couple, so they would be paramagnetic at all but the lowest temperatures."]}, "run_times": {"this_property": ["r²SCAN single point with electric field gradients (20 atoms, 6×6×6 k-mesh, spin-polarised): 18 s on 16 vCPUs (AMD EPYC)."]}}